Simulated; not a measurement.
{"formula": "Fe2SeS", "space_group": "P4mm", "property": "effective masses", "method": {"name": "r²SCAN+rVV10 without spin–orbit coupling or phonons, as the bare bands' conductivity masses, averaged over each edge's carriers at 300 K", "program": "The DFT code and BoltzTraP2 26.3.1", "known_error": "We have no test on magnets, whose masses depend strongly on the functional."}, "notes": ["A carrier's mass is the harmonic mean over directions.", "The distance to the next band is the least at one k-point, among the states within 0.1 eV of the edge.", "The masses are averaged over magnetic domains.", "The moments are held in their order, which a real crystal may have lost at 300 K. Another order, even of nearly the same energy, can halve or double a heavy mass.", "Values are capped at 50 mₑ. A heavier mass is only rough, and the interpolation's noise can make it far too light.", "The remaining notes are on the crystal's structure and ground state.", "In square sheets of Fe in tetrahedra, r²SCAN gives moments that are too large, and often a gap. Real crystals with such sheets are mostly metals, with smaller moments or, as in FeSe and LiFeAs, no magnetic order.", "r²SCAN+rVV10 can choose the wrong magnetic order, or give one to a crystal that really has none."], "caution": "Some of these results are doubtful; see the notes after them.", "values": {"electron_mass_mₑ": 1.9, "electron_masses_by_direction_mₑ": {"in the ab plane": 1.7, "along c": 2.2}, "electron_density_of_states_mass_mₑ": 3.4, "effective_density_of_conduction_states_at_300_K_per_cm3": 1.6e+20, "distance_to_the_next_conduction_band_of_its_spin_eV": 0.16, "hole_mass_mₑ": 2.1, "hole_masses_by_direction_mₑ": {"in the ab plane": 1.4, "along c": "over 50"}, "hole_density_of_states_mass_mₑ": 4.6, "effective_density_of_valence_states_at_300_K_per_cm3": 2.5e+20, "distance_to_the_next_valence_band_of_its_spin_eV": 0.64}, "structure": {"cell": {"a": 3.865, "c": 5.262}, "sites": [["Fe", "2c", 0.5, 0, 0], ["Se", "1a", 0, 0, 0.277], ["S", "1b", 0.5, 0.5, 0.7658]], "relaxed_in": "r²SCAN+rVV10", "starting_structure": "a calculated one from the Open Quantum Materials Database"}, "ground_state": {"method": "r²SCAN+rVV10", "program": "dft", "energy_above_hull_meV_per_atom": 0, "magnetic_order": "antiferromagnetic"}, "notes_on_the_results": {"notes": ["Holes: 1.45 mₑ in the ab plane and 63 along c, with a harmonic mean of 2.15. Their density-of-states mass, with all bands and valleys, is 4.60 mₑ. At the edge's own wavevector, the next band of its spin lies 0.95 eV lower. Among the states within 0.1 eV of the edge, that vertical distance falls to about 0.64 eV.", "The gap of these bands, 0.60 eV, is well under HSE06's, 1.71, but HSE06 can overstate the gaps of such compounds, so either may be the nearer.", "The real crystal may be a metal, without these band edges.", "The magnetic cell is twice as large as the crystal's primitive cell. That folds the bands, so the next band can be the same one, brought from another wavevector.", "The remaining notes are on the crystal's structure and ground state.", "In its magnetic order, a distortion strains the crystal by up to 2.3%, which is averaged out in the structure that is given."]}, "run_times": {"this_property": ["r²SCAN+rVV10 single point with band energies, 6 runs (8 atoms, 245 k-points, spin-polarised): from 12 s (bands at 65 k-points) to 32 s (bands at 320 k-points) on 16 vCPUs (AMD EPYC), summing to 2.3 min.", "r²SCAN+rVV10 single point with band energies (8 atoms, 245 k-points, bands at 1 k-point, spin-polarised): 25 s on 4 vCPUs (AMD EPYC).", "BoltzTraP2, band interpolation and Boltzmann transport (8 atoms, 8 bands, 623 irreducible k-points): 30 s on 4 vCPUs (AMD EPYC).", "Together these used 41 vCPU-minutes."]}}